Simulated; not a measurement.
{"formula": "AgPd2(PO4)2", "space_group": "Fddd", "property": "electric field gradients and quadrupole couplings", "method": {"name": "r²SCAN", "program": "dft", "known_error": "In our tests on 74 crystals, none a known magnet or with a U, 83 quadrupole couplings lay typically 10% from the measured ones, but small ones can be far off, and in four salts with nearly degenerate d orbitals Fe's Mössbauer splittings were mostly 1.6 to 3 times too large."}, "notes": ["The gradients are for atoms at rest. Vzz is the tensor's principal value of largest size. A coupling is the size of eQVzz/h, for the isotope's tabulated quadrupole moment Q (Stone, IAEA, INDC(NDS)-0833, 2021). A site's number counts its element's sites in the structure's order.", "The gradients are those of the magnetic state, whose order, uneven filling of the orbitals or slight distortion can give a site a gradient or an asymmetry that the structure's symmetry forbids. Where it makes a site's atoms differ, the largest is given. An NQR line leaves out the hyperfine field of that order, which would split it.", "The remaining notes are on the crystal's structure and ground state.", "Without a U, r²SCAN can turn an insulating oxide or halide with moments into a metal.", "r²SCAN can give a metal moments that are too large, or that the real one lacks, and can choose the wrong order."], "caution": "Some of these results are doubtful; see the notes after them.", "structure": {"origin_choice": 2, "cell": {"a": 6.929, "b": 11.041, "c": 16.104}, "sites": [["Ag", "8a", 0.125, 0.125, 0.125], ["Pd", "16d", 0.5, 0.5, 0.5], ["P", "16g", 0.125, 0.125, 0.3321], ["O", "32h", 0.0558, 0.3714, 0.2229], ["O", "32h", 0.1238, 0.0089, 0.3869]], "relaxed_in": "r²SCAN", "starting_structure": "a guess, made by putting other elements into another crystal's structure, and relaxing or resizing it with learned potentials"}, "values": {"sites": {"Ag": {"Vzz_1e21_V_per_m2": 5.81, "asymmetry": 0.99}, "Pd": {"Vzz_1e21_V_per_m2": null}, "P": {"Vzz_1e21_V_per_m2": 1.73, "asymmetry": 0.68}, "O1": {"Vzz_1e21_V_per_m2": 11.1, "asymmetry": 0.51, "Vzz_axis": "at 24° to its shortest bond (to P)", "isotope": "17O", "quadrupole_coupling_size_MHz": 6.85, "highest_NQR_line_MHz": 1.96}, "O2": {"Vzz_1e21_V_per_m2": -10.7, "asymmetry": 0.77, "Vzz_axis": "at 86° to its shortest bond (to P)", "isotope": "17O", "quadrupole_coupling_size_MHz": 6.63, "highest_NQR_line_MHz": 1.82}}}, "ground_state": {"method": "r²SCAN", "program": "dft", "energy_above_hull_meV_per_atom": 0, "magnetic_order": "ferromagnetic"}, "notes_on_the_results": {"notes": ["In 10²¹ V/m², Vzz comes out as −15.6 (asymmetry 0.20) at Pd. That isn't given as a value, since it's what is left of large parts that cancel, on which our codes have disagreed.", "By Löwdin's projections, O1's p orbital along the axis of Vzz holds 1.51 electrons, and the two across it 1.77 each on average; O2's p orbital along the axis of Vzz holds 1.84 electrons, and the two across it 1.60 each on average. These counts move charge from anions to cations, so they compare only between sites with like neighbours, and to about 0.03 electron. In our tests such counts followed large changes of a gradient, but not always those of about 10%.", "At Ag and P, a coarser mesh of k-points may change the gradient by up to a quarter, or by 0.04 × 10²¹ V/m² where it is small.", "Where the asymmetry is near 1, Vzz's sign and axis say little.", "The remaining notes are on the crystal's structure and ground state.", "The ground state's Fermi level lies about 0.3 eV below a gap of about 0.8 eV, with 2 holes between them for every 26 atoms."]}, "run_times": {"this_property": ["r²SCAN single point with electric field gradients, 2 runs (26 atoms, spin-polarised): 41 s (192 k-points) and 1.9 min (384 k-points) on 16 vCPUs.", "r²SCAN single point (26 atoms, 300 k-points, spin-polarised): 83 s on 16 vCPUs (AMD EPYC).", "Together these used 63 vCPU-minutes."]}}